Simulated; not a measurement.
{"formula": "InTiSn2Cl8", "space_group": "P-1", "property": "effective masses", "method": {"name": "r²SCAN+U+rVV10 without spin–orbit coupling or phonons, as the bare bands' conductivity masses, averaged over each edge's carriers at 300 K", "program": "The DFT code and BoltzTraP2 26.3.1"}, "notes": ["A carrier's mass is the harmonic mean over directions.", "The distance to the next band is the least at one k-point, among the states within 0.1 eV of the edge.", "A density-of-states mass is that of one band with both spins which would hold as many carriers.", "The moments are held in their order, which a real crystal may have lost at 300 K. Another order, even of nearly the same energy, can halve or double a heavy mass.", "These masses can depend strongly on the U, and with the same U two codes differed by a quarter in one of our tests. Real carriers in such a crystal may hop as small polarons, which are left out.", "Coordinates of k are in the reciprocal axes of the conventional cell.", "The remaining notes are on the crystal's structure and ground state.", "In our tests on five chlorides and bromides, the gap in r²SCAN with a U was up to 1.5 eV too narrow.", "r²SCAN+U+rVV10 can choose the wrong magnetic order, or give one to a crystal that really has none.", "A U can give moments to a compound with one d electron that really has none, as it does the metal SrVO₃, and VO₂, whose ions really pair."], "caution": "Some of these results are doubtful; see the notes after them.", "values": {"electron_mass_mₑ": 2.7, "electron_masses_by_direction_mₑ": {"at 21° from [101]": 1.7, "at 21° from [1−1−1]": 2.1, "at 7° from [110]": 17}, "electron_mass_within_layers_mₑ": 2.5, "electron_density_of_states_mass_mₑ": 2.6, "effective_density_of_conduction_states_at_300_K_per_cm3": 1e+20, "conduction_bottom_at": "near k = (0.38, −0.14, 0.5)", "distance_to_the_next_conduction_band_of_its_spin_eV": 0.1, "distance_to_the_conduction_bottom_of_the_other_spin_eV": 0.58, "hole_mass_mₑ": 4.2, "hole_masses_by_direction_mₑ": {"at 25° from [11−1]": 2.5, "at 12° from [011]": 4.9, "at 19° from [1−11]": 8.6}, "hole_mass_within_layers_mₑ": 4.3, "hole_density_of_states_mass_mₑ": 2.6, "effective_density_of_valence_states_at_300_K_per_cm3": 1e+20, "valence_top_at": "zone-boundary point k = (0, 0.5, 0.5)", "distance_to_the_next_valence_band_of_its_spin_eV": 0.16, "distance_to_the_valence_top_of_the_other_spin_eV": 0.22}, "structure": {"cell": {"a": 6.076, "b": 6.394, "c": 8.883, "alpha": 88.43, "beta": 80.04, "gamma": 90.93}, "sites": [["In", "1a", 0, 0, 0], ["Ti", "1b", 0, 0, 0.5], ["Sn", "2i", 0.4979, 0.5192, 0.2516], ["Cl", "2i", 0.2199, 0.337, 0.4809], ["Cl", "2i", 0.231, 0.8757, 0.6693], ["Cl", "2i", 0.2561, 0.8686, 0.2734], ["Cl", "2i", 0.2387, 0.3941, 0.0749]], "relaxed_in": "r²SCAN+U+rVV10 (U = 1.4 eV on Ti)", "starting_structure": "a calculated one from the Alexandria database"}, "ground_state": {"method": "r²SCAN+U+rVV10", "program": "dft", "energy_above_hull_meV_per_atom": 74, "magnetic_order": "ferromagnetic", "kind_of_order_is_decided_in_this_method": false}, "notes_on_the_results": {"notes": ["The remaining notes are on the crystal's structure and ground state.", "The crystal's relaxation moved far from the starting structure.", "The magnetic order is undecided, since the lowest states are too close to rank with confidence.", "The gap depends on the order: in r²SCAN+U+rVV10 and on the same k-points, another state, with opposed spins and no net moment, has a gap that is 0.10 eV wider."], "on_the_method": {"known_error": "We have no test on magnets or on bands as narrow as its holes', whose masses depend strongly on the functional and the U, and whose real carriers often hop as small polarons."}}, "run_times": {"this_property": ["r²SCAN+U+rVV10 single point with band energies, 6 runs (12 atoms, 120 k-points, spin-polarised): from 12 s (bands at 85 k-points) to 83 s (bands at 320 k-points) on 16 vCPUs, summing to 4.8 min.", "BoltzTraP2, band interpolation and Boltzmann transport (12 atoms, 5 bands, 593 irreducible k-points): 6 s on 4 vCPUs (Intel Xeon).", "Together these used 76 vCPU-minutes."]}}